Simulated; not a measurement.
{"formula": "AgBi(SeO4)2", "space_group": "I-4", "property": "large polarons", "method": {"name": "r²SCAN, by Fröhlich's model and Feynman's solution of it, from the band masses, the Born charges and the vibrations at Γ", "program": "dft", "known_error": "In our tests on six simple semiconductors and halides, the electrons' coupling lay within 20% of the value that follows from measurements in five (listed by Devreese, arXiv:cond-mat/0004497) and was half of it in CuCl (whose measured phonon we took from memory), and holes, edges of d or f bands and compounds of Pb, Bi or Po weren't tested."}, "notes": ["Spin–orbit coupling is left out. Where an edge is made of the levels of Bi or Se, other than s levels, it can change that carrier's mass severalfold, and the other values change with the mass.", "Masses are in electron masses, at the polar phonons' energy from each band edge, and α is the Fröhlich coupling. The model leaves out short-range forces, which can trap a carrier whatever its α.", "Here k is in the reciprocal vectors of the cell that is given.", "The remaining notes are on the crystal's structure and ground state.", "r²SCAN puts Cu's and Ag's filled d levels too high, so such a compound's gap is typically 0.8 to 1.5 eV too narrow, and can close.", "With spin–orbit coupling a gap in r²SCAN is usually too narrow, so it needn't be nearer the real one than the gap without."], "caution": "Some of these results are doubtful; see the notes after them.", "values": {"electron_frohlich_coupling": 2.98, "electron_polaron_binding_meV": 118, "electron_polaron_mass_m_e": 1.2, "hole_frohlich_coupling": 6.7, "hole_polaron_binding_meV": null, "hole_polaron_mass_m_e": null, "mean_longitudinal_polar_phonon_meV": 38}, "structure": {"cell": {"a": 5.12, "c": 11.748}, "sites": [["Ag", "2a", 0, 0, 0], ["Bi", "2c", 0, 0.5, 0.25], ["Se", "2b", 0, 0, 0.5], ["Se", "2d", 0, 0.5, 0.75], ["O", "8g", 0.1276, 0.2372, 0.4216], ["O", "8g", 0.1349, 0.7391, 0.8247]], "relaxed_in": "r²SCAN", "starting_structure": "a calculated one, made by putting other elements into a structure from the Materials Project or the Crystallography Open Database and relaxing it with the learned potential PET-OMat"}, "ground_state": {"method": "r²SCAN", "program": "dft", "energy_above_hull_meV_per_atom": 0, "magnetic_order": "none"}, "notes_on_the_results": {"notes": ["ε∞ is 4.60 and ε₀ is 30.3, and 1/ε∞ − 1/ε₀, as a mean over directions, is 0.184. The longitudinal polar modes that screen most lie between 18 and 109 meV. One mean stands for them only roughly.", "Electrons, at the zone-boundary point k = (0, 0, 1): the conductivity mass is 0.64, and α uses ⟨√m⟩² = 0.64. Summed over the polar modes, α is 2.98, and with a mean phonon of 38 meV the length √(ħ/2mω) is 12.5 Å. The polaron is bound by 118 meV, and its mass is 1.2.", "Holes, at a point near k = (0.07, 0.47, 0.01): the conductivity mass is 3.2, and α uses ⟨√m⟩² = 3.1. Summed over the polar modes, α is 6.70, and with a mean phonon of 37 meV the length √(ħ/2mω) is 5.7 Å. The polaron is bound by 286 meV, and its mass is 50. With the band's anisotropy, the coupling adds to the polaron's mass, to first order, as α = 7.82 would in a round band. By direction and band, the masses run from about 1.8 to 13 or more, so one mass stands for them only roughly. The polaron's binding and mass count as no value, since so strongly coupled a carrier may well trap itself and hop, which a large polaron's model doesn't describe.", "Each band within 0.12 eV of an edge is calculated out to 0.4 Å⁻¹ from it, and interpolated smoothly between the calculated directions. The conductivity mass is from the carriers' mean squared speed in those bands, by Boltzmann's weights. Their kT is set to two fifths of the phonons' energy, so that a parabolic band's current would be carried at that energy.", "For the coupling and the range of masses, a band is taken as a parabola in each direction, which understates α and the polaron's mass where it flattens further out. Where it doesn't reach the phonons' energy, the parabola is fitted where it comes nearest to that, and is rough. In the coupling, a split-off band counts by its Boltzmann factor at 300 K, or is left out if it's over 0.04 eV away and flat in some direction. A polaron's mass is the conductivity mass times the factor that Feynman's whole solution gives for the ellipsoid that best fits its band.", "The stiffness against its softest strain is too small, or too uncertain, to tell whether the structure is mechanically stable."]}, "run_times": {"this_property": ["r²SCAN DFPT Γ-point phonons, permittivity and Born charges with their ground state (12 atoms, 128 k-points, further k-points of its own for the field's response): 29 s on 16 vCPUs (AMD EPYC).", "r²SCAN single point with band energies, 4 runs (12 atoms, 75 k-points): from 8 s (bands at 1 k-point) to 19 s (bands at 49 k-points) on 4 vCPUs (Intel Xeon), summing to 48 s.", "r²SCAN single point with band energies (12 atoms, 75 k-points, bands at 393 k-points): 20 s on 16 vCPUs (AMD EPYC).", "Together these used 16 vCPU-minutes."]}}